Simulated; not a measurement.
{"formula": "Ba2Ti3S8", "space_group": "C2/m", "property": "orbital make-up of the electronic states", "method": {"name": "r²SCAN+rVV10, with Löwdin's projections of the states", "program": "our DFT code", "known_error": "In our tests on 61 crystals, our DFT code and VASP agreed within 0.05 eV on a centre and 1 point on a share nine times in ten, but another choice of orbitals often changes a share by 10 to 60% of itself, and typically moves a centre by 0.1 eV, or by 0.3 for an early metal's d and 0.7 for a metal's p."}, "notes": ["Our DFT code projects the states on free atoms' orbitals, made orthogonal by Löwdin's method, and our own script averages over energy, so counts and shares are approximate.", "A shell's centre is the mean energy of the middle 80% of its filled states, over all its element's atoms, and its marks are the means around their 10% and 90% points. Its count includes its share of the bonds, so a formally empty shell has one too.", "Energies are from the valence-band top, and states are counted down to −17 eV. A shell may have gaps between its marks, so its centre is a mean and needn't be a level. Weight in a distant band can pull a mark far out, and the centre too.", "The shares of the highest filled and the lowest empty state are means over any states that are degenerate with them. Those within 0.3 eV can differ, since a flatter band nearby can outweigh that state.", "The rest of the states lies in shells that aren't named, such as most elements' outer s, or in no orbital, as between the atoms. Most metals' empty p shells aren't projected on, so their neighbours' counts and shares take in part of that weight.", "The empty d shell of Ba is projected on for the shares, and not for the counts.", "The d shell of Ba is wide enough to take in part of the neighbours' states, so its weight in the filled states can be too high.", "These states are calculated without spin–orbit coupling, which would split Ba 5p."], "caution": "The crystal's structure or ground state is in some doubt; see the notes after the results.", "structure": {"cell": {"a": 14.73, "b": 7.216, "c": 6.308, "beta": 107.39}, "sites": [["Ba", "4i", 0.2593, 0, 0.8192], ["Ti", "2a", 0, 0, 0], ["Ti", "4h", 0, 0.2615, 0.5], ["S", "4i", 0.0949, 0, 0.3891], ["S", "4i", 0.3947, 0, 0.533], ["S", "8j", 0.0928, 0.2353, 0.888]], "relaxed_in": "r²SCAN+rVV10", "starting_structure": "a calculated one from the Alexandria database"}, "values": {"filled_shells": {"Ba 5p": {"electrons_per_atom": 6.0, "centre_eV": -12.25, "lower_mark_eV": -13.1, "upper_mark_eV": -11.0}, "Ti 3d": {"electrons_per_atom": 2.5, "centre_eV": null, "lower_mark_eV": null, "upper_mark_eV": -1.2}, "S 3p": {"electrons_per_atom": 4.8, "centre_eV": -2.25, "lower_mark_eV": -3.8, "upper_mark_eV": -0.6}}, "shares_within_0.3_eV_of_the_valence_band_top_percent": {"S 3p": 88, "Ti 3d": 7, "Ba 5d": 3, "the rest": 2}, "shares_within_0.3_eV_of_the_conduction_band_bottom_percent": {"Ti 3d": 83, "S 3p": 10, "Ba 5d": 2, "the rest": 4}, "shares_of_the_highest_filled_state_percent": {"S 3p": 91, "Ti 3d": 4, "Ba 5d": 3, "the rest": 1}, "shares_of_the_lowest_empty_state_percent": {"Ti 3d": 86, "S 3p": 6, "Ba 5d": 3, "the rest": 5}}, "ground_state": {"method": "r²SCAN+rVV10", "program": "our DFT code", "energy_above_hull_meV_per_atom": 104, "magnetic_order": "none"}, "notes_on_the_results": {"notes": ["Part of Ti 3d lies far down, among the s bands, which pull its lower mark down to −7.3 eV, and can pull its centre too, which comes out at −2.75 eV, so neither is given as a value.", "The highest energy at which Ba 5p holds most of the states is −12.16 eV, with no empty range between that and the next filled states.", "The remaining notes are on the crystal's structure and ground state.", "At its size, the gap in r²SCAN+rVV10 is typically 20 to 40% too narrow, by our tests, and can be under half the real one."]}, "run_times": {"this_property": ["Our DFT code, r²SCAN+rVV10 single point with density of states, 2 runs (13 atoms, 5×5×5 k-mesh, 9×9×9 k-mesh for the density of states): 37 to 40 s each on 16 vCPUs (AMD EPYC).", "Of these, the runs added for the analysis of the shells (methods run: r²SCAN+rVV10) used 11 vCPU-minutes.", "Of these, the runs added for the analysis of the band edges (methods run: r²SCAN+rVV10) used 9.9 vCPU-minutes.", "A calculation may also rest on runs that weren't added for it."]}}